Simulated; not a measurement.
{"formula": "Li2SiO3", "space_group": "Cmc2_1", "property": "relaxed structure and ground state", "method": {"name": "r²SCAN", "program": "dft", "in_general": "The crystal is relaxed with density functional theory in a plane-wave PAW code, using r²SCAN, a meta-GGA functional, with spin. DFT starts from a learned potential's guess (PET-MAD or PET-OMat) where that lies near the starting structure, and from the starting structure too where the guess goes far. A few collinear magnetic orders are tried wherever a moment survives, and the relaxation keeps the starting symmetry unless such an order lowers it. All this is at 0 K, for perfectly ordered crystals, without zero-point energy, spin–orbit coupling, a Hubbard U or long-range dispersion forces."}, "values": {"volume_Å3_per_atom": 9.75, "density_g_per_cm3": 2.55, "formation_energy_eV_per_atom": -2.734, "cohesive_energy_eV_per_atom": 5.46, "band_gap_eV": 6.07, "least_direct_gap_eV": 6.37, "magnetic_order": "none"}, "structure": {"cell": {"a": 9.354, "b": 5.364, "c": 4.665}, "sites": [["Li", "8b", 0.1741, 0.1562, 0], ["Si", "4a", 0, 0.3282, 0.4959], ["O", "4a", 0, 0.3844, 0.8503], ["O", "8b", 0.1452, 0.1902, 0.4127]], "relaxed_in": "r²SCAN", "starting_structure": "a measured one from the Crystallography Open Database", "before_relaxation": {"space_group": "Cmc2_1", "cell": {"a": 9.394, "b": 5.404, "c": 4.649}, "sites": [["Li", "8b", 0.1737, 0.1551, 0], ["Si", "4a", 0, 0.3297, 0.4936], ["O", "4a", 0, 0.3857, 0.8485], ["O", "8b", 0.1446, 0.1923, 0.4132]]}}, "measured": ["Measured at 298 K: a = 9.394 Å, b = 5.404 Å and c = 4.649 Å (Arima et al., Journal of the Ceramic Society of Japan, 2023; COD 1572506). The relaxed volume is 0.8% smaller. In the measured cell, the relaxed fractional coordinates put every atom within 0.02 Å of its measured place."], "notes_on_the_results": {"notes": ["Relaxed Li₂SiO₃: space group Cmc2_1, 12 atoms in the primitive cell, 9.75 Å³ per atom, 2.55 g/cm³", "Neighbours: Li has 4 O (2 at 1.92, 1 at 1.95 and 1 at 2.15 Å) [LiO₄ tetrahedron, uneven bonds, angles 99 to 120°; 1 more O at 2.76 Å]. Si has 4 O (2 at 1.59 and 2 at 1.68 Å) [SiO₄ tetrahedron, angles 103 to 117°]. O1 has 2 Si at 1.68 Å (124° apart) and 2 Li at 2.15 Å. O2 has 1 Si at 1.59 Å and 3 Li (2 at 1.92 and 1 at 1.95 Å). The shortest Li–Li distance is 2.87 Å, Si–Si 2.97 Å and Li–Si 2.98 Å.", "Formation energy: −2.734 eV per atom, from bcc Li (space group Im-3m), Si (space group Fd-3m) and O₂ molecules.", "Cohesive energy: 5.46 eV per atom, from free atoms. The elements' own are Li 1.58, Si 4.67, O 2.84. The calculated values leave out spin–orbit coupling, which hardly changes the cohesive energy of this crystal. That estimate has only the changes in the elements' own cohesive energies.", "Magnetism: no moments survive from a start with parallel spins.", "Band gap (r²SCAN): 6.07 eV, indirect, from the zone-boundary point k = (0, 0, 0.5) to Γ. The least direct gap is 6.37 eV, at Γ. Here k is in the reciprocal axes of the conventional cell."]}, "run_times": {"this_calculation": ["r²SCAN single point, 2 runs (12 atoms): 13 s (336 k-points) and 43 s (96 k-points, spin-polarised) on 4 vCPUs (AMD EPYC).", "r²SCAN relaxation (12 atoms, 96 k-points, 5 steps): 34 s on 4 vCPUs (AMD EPYC).", "r²SCAN single point with band energies, 3 runs (12 atoms, 96 k-points): from 7 s (bands at 15 k-points) to 18 s (bands at 115 k-points) on 4 vCPUs (AMD EPYC), summing to 32 s.", "Together these used 8.1 vCPU-minutes."]}}